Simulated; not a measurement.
{"formula": "MnP3O9", "space_group": "P2_12_12_1", "property": "orbital make-up of the electronic states", "method": {"name": "r²SCAN+U (U = 1.7 eV on Mn), with Löwdin's projections of the states", "program": "our DFT code", "known_error": "In our tests on eleven compounds of Cr to Ni, VASP's U, which acts on other orbitals than our DFT code's, gave the d states 1 to 9 points more of the valence edge, in one made the lowest empty state another band's, and moved the d states' centre up by up to 0.4 eV and the anion's p down by up to 0.6 in the five where those were compared, while another choice of orbitals often changes a share by 10 to 60% of itself."}, "notes": ["Our DFT code projects the states on free atoms' orbitals, made orthogonal by Löwdin's method, and our own script averages over energy, so counts and shares are approximate.", "A shell's centre is the mean energy of the middle 80% of its filled states, over all its element's atoms, and its marks are the means around their 10% and 90% points. Its count includes its share of the bonds, so a formally empty shell has one too.", "Energies are from the valence-band top, and states are counted down to −12 eV. A shell may have gaps between its marks, so its centre is a mean and needn't be a level. Weight in a distant band can pull a mark far out, and the centre too.", "The U lowers the filled states of the shell that it acts on and raises the empty ones, so these figures depend on its size.", "The shares of the highest filled and the lowest empty state are means over any states that are degenerate with them. Those within 0.3 eV can differ, since a flatter band nearby can outweigh that state.", "The rest of the states lies in shells that aren't named, such as most elements' outer s, or in no orbital, as between the atoms. Most metals' empty p shells aren't projected on, so their neighbours' counts and shares take in part of that weight.", "The remaining notes are on the crystal's structure and ground state.", "In our tests on oxides, the gap in r²SCAN with a U missed measured ones by 0.5 eV on average, and was about as often too wide as too narrow.", "r²SCAN+U can choose the wrong magnetic order, or give one to a crystal that really has none."], "caution": "Some of these results are doubtful; see the notes after them.", "structure": {"cell": {"a": 8.285, "b": 8.324, "c": 8.873}, "sites": [["Mn", "4a", 0.1399, 0.1359, 0.3543], ["P", "4a", 0.0322, 0.6803, 0.8056], ["P", "4a", 0.1738, 0.5058, 0.3042], ["P", "4a", 0.2051, 0.1995, 0.9449], ["O", "4a", 0.0432, 0.2325, 0.8513], ["O", "4a", 0.0923, 0.1172, 0.5917], ["O", "4a", 0.0902, 0.5892, 0.177], ["O", "4a", 0.0936, 0.3618, 0.3723], ["O", "4a", 0.1341, 0.8178, 0.8624], ["O", "4a", 0.1508, 0.5406, 0.7469], ["O", "4a", 0.1614, 0.1675, 0.1027], ["O", "4a", 0.1873, 0.912, 0.3572], ["O", "4a", 0.2104, 0.6272, 0.4374]], "relaxed_in": "r²SCAN+U (U = 1.7 eV on Mn)", "starting_structure": "a calculated one from the Materials Project"}, "values": {"filled_shells": {"Mn 3d": {"electrons_per_atom": 4.8, "centre_eV": -3.3, "lower_mark_eV": -6.1, "upper_mark_eV": -0.6}, "P 3p": {"electrons_per_atom": 1.1, "centre_eV": -6.31, "lower_mark_eV": -10.6, "upper_mark_eV": -2.3}, "O 2p": {"electrons_per_atom": 5.0, "centre_eV": -3.54, "lower_mark_eV": -7.9, "upper_mark_eV": -1.0}}, "shares_within_0.3_eV_of_the_valence_band_top_percent": {"O 2p": 51, "Mn 3d": 40, "P 3p": 2, "the rest": 7}, "shares_within_0.3_eV_of_the_conduction_band_bottom_percent": {"Mn 3d": 59, "O 2p": 29, "P 3p": 2, "the rest": 10}, "shares_of_the_highest_filled_state_percent": {"O 2p": 52, "Mn 3d": 40, "P 3p": 2, "the rest": 6}, "shares_of_the_lowest_empty_state_percent": {"Mn 3d": 59, "O 2p": 28, "P 3p": 3, "the rest": 10}}, "ground_state": {"method": "r²SCAN+U", "program": "our DFT code", "energy_above_hull_meV_per_atom": 9, "magnetic_order": "antiferromagnetic"}, "notes_on_the_results": {"notes": ["What a shell has below the lowest energy that is counted, as in the 2s bands of N, O and F, is left out, so its count can be short. That limit may run through a band here, so the marks and centres of P 3p may depend on it.", "The remaining notes are on the crystal's structure and ground state.", "The crystal lies 9 meV per atom above another structure of this formula, one from the Materials Project in space group Pccn.", "The electrons with a U may settle in several states, and this is the lowest that a search found in this cell."]}, "run_times": {"this_property": ["Our DFT code, r²SCAN+U single point with density of states (52 atoms, 3×3×3 k-mesh, 7×7×7 k-mesh for the density of states, spin-polarised): 19 min on 16 vCPUs (Intel Xeon)."]}}